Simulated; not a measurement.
{"formula": "Sm2Si2O7", "space_group": "P2_1/c", "property": "electric field gradients and quadrupole couplings", "method": {"name": "r²SCAN", "program": "our DFT code", "known_error": "In our tests on 74 crystals, 83 quadrupole couplings of various elements lay typically 10% from the measured ones, and within 25% four times in five, though small ones can be far off."}, "notes": ["The gradients are for atoms at rest. Vzz is the tensor's principal value of largest size. A coupling is the size of eQVzz/h, for the isotope's tabulated quadrupole moment Q (Stone, IAEA, INDC(NDS)-0833, 2021). A site's number counts its element's sites in the structure's order.", "Any hyperfine field from the 4f moments of Sm is left out.", "The remaining notes are on the crystal's structure and ground state.", "The measured crystal that matches it was made under high pressure, and may be only metastable at normal pressure.", "Sm is calculated as trivalent, with its 4f electrons held in the core, so their moment and levels are left out. Its PAW file is pslibrary's, regenerated with an added f projector that was set by agreement with VASP.", "Sm's empty 4f level may really lie below the conduction band, and narrow the gap.", "The gap in r²SCAN is usually too narrow, unless a real 4f level lies inside it."], "caution": "Some of these results are doubtful; see the notes after them.", "structure": {"cell": {"a": 6.598, "b": 6.68, "c": 12.616, "beta": 107.96}, "sites": [["Sm", "4e", 0.029, 0.107, 0.3616], ["Sm", "4e", 0.355, 0.1832, 0.1565], ["Si", "4e", 0.2075, 0.5746, 0.3909], ["Si", "4e", 0.396, 0.6746, 0.085], ["O", "4e", 0.0026, 0.7198, 0.3339], ["O", "4e", 0.1617, 0.1084, 0.9621], ["O", "4e", 0.2234, 0.009, 0.5488], ["O", "4e", 0.2932, 0.5054, 0.2891], ["O", "4e", 0.2965, 0.6703, 0.654], ["O", "4e", 0.3772, 0.0863, 0.3424], ["O", "4e", 0.4051, 0.7148, 0.4691]], "relaxed_in": "r²SCAN", "starting_structure": "a measured one from the Crystallography Open Database"}, "values": {"sites": {"Sm1": {"Vzz_1e21_V_per_m2": null}, "Sm2": {"Vzz_1e21_V_per_m2": null}, "Si1": {"Vzz_1e21_V_per_m2": -2.57, "asymmetry": 0.95}, "Si2": {"Vzz_1e21_V_per_m2": -2.23, "asymmetry": 0.91}, "O1": {"Vzz_1e21_V_per_m2": 3.36, "asymmetry": 0.47, "Vzz_axis": "towards a neighbouring Si", "isotope": "17O", "quadrupole_coupling_size_MHz": 2.08, "highest_NQR_line_MHz": 0.6}, "O2": {"Vzz_1e21_V_per_m2": 5.09, "asymmetry": 0.89, "Vzz_axis": "towards a neighbouring Si", "isotope": "17O", "quadrupole_coupling_size_MHz": 3.15, "highest_NQR_line_MHz": 0.849}, "O3": {"Vzz_1e21_V_per_m2": 3.69, "asymmetry": 0.31, "Vzz_axis": "towards a neighbouring Si", "isotope": "17O", "quadrupole_coupling_size_MHz": 2.28, "highest_NQR_line_MHz": 0.672}, "O4": {"Vzz_1e21_V_per_m2": 4.21, "asymmetry": 1.0, "isotope": "17O", "quadrupole_coupling_size_MHz": 2.61, "highest_NQR_line_MHz": 0.69}, "O5": {"Vzz_1e21_V_per_m2": 3.92, "asymmetry": 0.43, "Vzz_axis": "towards a neighbouring Si", "isotope": "17O", "quadrupole_coupling_size_MHz": 2.43, "highest_NQR_line_MHz": 0.704}, "O6": {"Vzz_1e21_V_per_m2": 4.44, "asymmetry": 0.57, "Vzz_axis": "towards a neighbouring Si", "isotope": "17O", "quadrupole_coupling_size_MHz": 2.75, "highest_NQR_line_MHz": 0.78}, "O7": {"Vzz_1e21_V_per_m2": 6.7, "asymmetry": 0.89, "Vzz_axis": "at 26° to its shortest bond (to Si)", "isotope": "17O", "quadrupole_coupling_size_MHz": 4.15, "highest_NQR_line_MHz": 1.12}}}, "ground_state": {"method": "r²SCAN", "program": "our DFT code", "energy_above_hull_meV_per_atom": 0, "magnetic_order_without_4f_moments": "none"}, "notes_on_the_results": {"notes": ["In 10²¹ V/m², Vzz comes out as −15.2 (asymmetry 0.76) at Sm1 and −14.1 (asymmetry 0.86) at Sm2. That isn't given as a value, since the 4f electrons are frozen as a round shell, which leaves out their own gradient.", "By Löwdin's projections, O2's p orbital along the axis of Vzz holds 1.62 electrons, and the two across it 1.74 each on average; O6's p orbital along the axis of Vzz holds 1.63 electrons, and the two across it 1.74 each on average; O7's p orbital along the axis of Vzz holds 1.60 electrons, and the two across it 1.78 each on average. These counts move charge from anions to cations, so they compare only between sites with like neighbours, and to about 0.03 electron. In our tests an imbalance of under 0.2 electron followed the gradient poorly.", "Where the asymmetry is near 1, Vzz's sign and axis say little."]}, "run_times": {"this_property": ["Our DFT code, r²SCAN single point with electric field gradients (44 atoms, 72 k-points): 21 s on 16 vCPUs (Intel Xeon).", "Our DFT code, r²SCAN single point (44 atoms, 72 k-points): 31 s on 16 vCPUs (Intel Xeon).", "Together these used 14 vCPU-minutes."]}}